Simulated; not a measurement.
{"formula": "CaCoIn4", "space_group": "Pmma", "property": "relaxed structure and formation energy", "method": {"name": "r²SCAN", "program": "dft", "known_error": "On magnetic metals in our tests, it missed measured formation enthalpies by 0.08 eV per atom and volumes by 2% on average. Its competing phases and elements may have used any of our builds. Put on one zero, their energies agreed within 0.13 meV per atom in nine of ten, but about one magnetic run in fifty ended in another state."}, "notes": ["A learned potential took the relaxation's first steps, and DFT finished it. No distortion of lower symmetry was looked for, except any that an order of spins or orbitals brings, so the crystal may be unstable against one.", "The hull is built from a list of measured and predicted phases of these elements, in the same method. Most of those were relaxed by a learned potential and then loosely by DFT, which in a few left the potential's cell as it was.", "In our tests the cohesive energies of 22 transition metals missed by 0.4 eV per atom on average, and a compound carries its elements' errors in proportion.", "The states at the Fermi level are averaged over about 0.1 eV.", "A label such as In1 counts that element's sites, in the structure's order.", "Our list of phases has no other structure of this formula, so none was compared.", "r²SCAN puts the magnetic metals Cr, Fe and Co too low in energy beside many of their compounds, so one that has been made can seem unstable, most of all where that element is among its competing phases. In our tests, the formation energies of CoSb, Co₂P, Zr₂Co, HfCo₂, FeGe, FeSi and Cr₃Si lay about 0.1 to 0.2 eV per atom above measured ones, but those of Pt's alloys with Cr or Fe (CrPt₃, FePt, FePt₃ and Fe₃Pt) lay about as far below."], "caution": "Some of these results are doubtful; see the notes after them.", "structure": {"cell": {"a": 8.538, "b": 4.213, "c": 7.419}, "sites": [["Ca", "2e", 0.25, 0, 0.4009], ["Co", "2e", 0.25, 0, 0.8151], ["In", "2a", 0, 0, 0], ["In", "2f", 0.25, 0.5, 0.0645], ["In", "4j", 0.0701, 0.5, 0.6889]], "relaxed_in": "r²SCAN", "before_relaxation": {"source": "a calculated one from the Open Quantum Materials Database", "space_group": "Pmma", "cell": {"a": 8.653, "b": 4.22, "c": 7.485}, "sites": [["Ca", "2e", 0.25, 0, 0.4014], ["Co", "2e", 0.25, 0, 0.8141], ["In", "2a", 0, 0, 0], ["In", "2f", 0.25, 0.5, 0.0648], ["In", "4j", 0.0692, 0.5, 0.6879]]}}, "values": {"formation_energy_eV_per_atom": -0.245, "energy_above_hull_meV_per_atom": 57, "cohesive_energy_eV_per_atom": 2.98, "band_gap_eV": 0.0, "states_at_fermi_level_per_eV_per_atom": 0.26, "unenhanced_sommerfeld_coefficient_mJ_per_K2_per_mol_of_atoms": 0.62, "density_g_per_cm3": 6.95, "volume_Å3_per_atom": 22.24, "magnetic_order": "antiferromagnetic", "kind_of_order_is_decided_in_this_method": false, "net_moment_μB_per_formula_unit": 0.0, "dimensions_of_bonding": 3, "is_polar": false, "nearest_neighbours_Å": {"Co–In": 2.54, "Ca–Co": 3.07}, "neighbours": {"Ca": "1 Co at 3.07 Å and 12 In at 3.27 to 3.66 Å", "Co": "8 In (2 at 2.54, 4 at 2.77 and 2 at 2.80 Å) and 1 Ca at 3.07 Å", "In1": "2 Co at 2.54 Å (180° apart), 8 In (4 at 3.04 and 4 at 3.18 Å) and 2 Ca at 3.66 Å [cuboctahedron]", "In2": "2 Co at 2.80 Å, 8 In (4 at 3.04, 2 at 3.18 and 2 at 3.29 Å) and 2 Ca at 3.27 Å [distorted cuboctahedron]", "In3": "2 Co at 2.77 Å (99° apart), 6 In at 3.05 to 3.29 Å and 4 Ca (2 at 3.37 and 2 at 3.51 Å)"}, "lowest_mixture_of_other_formulas": [{"formula": "CaIn2", "space_group": "P6_3/mmc", "share_of_atoms": 0.5, "formation_energy_eV_per_atom": -0.594, "structure_is_from": "the Materials Project"}, {"formula": "CoIn3", "space_group": "P4_2/mnm", "share_of_atoms": 0.444, "formation_energy_eV_per_atom": -0.011, "structure_is_from": "the Materials Project"}, {"formula": "Co", "share_of_atoms": 0.056}], "energy_above_that_mixture_meV_per_atom": 57}, "notes_on_the_results": {"notes": ["The formation energy is relative to fcc Ca, ferromagnetic fcc Co (lower in r²SCAN than its usual form) and tetragonal In.", "The relaxed crystal is itself among the listed phases, one built by analogy with a form of CaRhIn₄.", "The magnetic order is undecided, since the lowest states are too close to rank with confidence. Only some starts reach its moments, and DFT often gives such a metal moments that the real one lacks, so this one's may not be real.", "Its electrons could fill whole bands, but these overlap the next by at least 1.13 eV."]}, "run_times": {"relaxation_and_ground_state": ["The learned potential PET-OMat, first guess at the structure, which DFT may not use (12 atoms): 8 s on 4 vCPUs (AMD EPYC).", "r²SCAN single point, 9 runs (12 atoms): from 14 s (120 k-points, light settings) to 60 s (120 k-points, spin-polarised, light settings) on 4 vCPUs (AMD EPYC), summing to 4.0 min.", "r²SCAN single point, 13 runs: from 11 s (24 atoms, 72 k-points, spin-polarised, light settings) to 52 s (24 atoms, 180 k-points, spin-polarised) on 16 vCPUs (AMD EPYC), summing to 4.6 min.", "r²SCAN relaxation, 3 runs: from 12 s (12 atoms, 144 k-points, 5 steps) to 41 s (24 atoms, 96 k-points, spin-polarised, 4 steps) on 16 vCPUs (AMD EPYC), summing to 65 s.", "r²SCAN single point with band energies (24 atoms, 180 k-points, bands at 114 k-points, spin-polarised): 2.1 min on 16 vCPUs (AMD EPYC).", "Together these used 2.3 vCPU-hours."]}}